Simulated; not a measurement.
{"formula": "Hf4Co2IrCu", "space_group": "R-3m", "property": "relaxed structure and formation energy", "method": {"name": "r²SCAN", "program": "our DFT code", "known_error": "On magnetic metals in our tests, it missed measured formation enthalpies by 0.08 eV per atom and volumes by 2% on average. Its competing phases and elements may have used any of our builds. Put on one zero, their energies agreed within 0.13 meV per atom in nine of ten, but about one magnetic run in fifty ended in another state."}, "notes": ["A learned potential took the relaxation's first steps, and DFT finished it. No distortion of lower symmetry was looked for, except any that an order of spins or orbitals brings, so the crystal may be unstable against one.", "The values with spin–orbit coupling rest on a further run, with no atom moved and the spins started along c. All the others leave it out. In our tests on six compounds, our DFT code and VASP differed by 0.01 eV per atom on average in the coupling's effect on the formation energy.", "The hull is built from a list of measured and predicted phases of these elements, in the same method. Most of those were relaxed by a learned potential and then loosely by DFT, which in a few left the potential's cell as it was.", "In our tests the cohesive energies of 22 transition metals missed by 0.4 eV per atom on average, and a compound carries its elements' errors in proportion.", "The states at the Fermi level are averaged over about 0.1 eV.", "A label such as Hf1 counts that element's sites, in the structure's order.", "Our list of phases has no other structure of this formula, so none was compared.", "r²SCAN puts the magnetic metals Cr, Fe and Co too low in energy beside many of their compounds, so one that has been made can seem unstable, most of all where that element is among its competing phases. In our tests, the formation energies of CoSb, Co₂P, Zr₂Co, HfCo₂, FeGe, FeSi and Cr₃Si lay about 0.1 to 0.2 eV per atom above measured ones, but those of Pt's alloys with Cr or Fe (CrPt₃, FePt, FePt₃ and Fe₃Pt) lay about as far below.", "r²SCAN can give a metal moments that are too large, or that the real one lacks, and can choose the wrong order."], "values": {"formation_energy_eV_per_atom": -0.514, "energy_above_hull_meV_per_atom": 23, "cohesive_energy_eV_per_atom": 6.25, "band_gap_eV": 0.0, "states_at_fermi_level_per_eV_per_atom": 0.37, "unenhanced_sommerfeld_coefficient_mJ_per_K2_per_mol_of_atoms": 0.87, "density_g_per_cm3": 13.66, "volume_Å3_per_atom": 16.53, "magnetic_order": "ferromagnetic", "kind_of_order_is_decided_in_this_method": true, "net_moment_μB_per_formula_unit": 1.99, "formation_energy_with_spin_orbit_eV_per_atom": -0.524, "band_gap_with_spin_orbit_eV": 0.0, "states_at_fermi_level_with_spin_orbit_per_eV_per_atom": 0.37, "dimensions_of_bonding": 3, "is_polar": false, "nearest_neighbours_Å": {"Hf–Co": 2.75, "Hf–Cu": 2.76, "Hf–Ir": 2.79}, "neighbours": {"Hf1": "4 Co (1 at 2.75 and 3 at 2.78 Å), 3 Cu at 2.77 Å, 1 Ir at 2.82 Å and 6 Hf (3 at 3.18 and 3 at 3.21 Å)", "Hf2": "1 Cu at 2.76 Å, 4 Co (3 at 2.77 and 1 at 2.82 Å), 3 Ir at 2.79 Å and 6 Hf (3 at 3.21 and 3 at 3.24 Å)", "Co": "8 Hf at 2.75 to 2.82 Å, 3 Cu at 3.20 Å and 3 Ir at 3.22 Å", "Ir": "8 Hf (6 at 2.79 and 2 at 2.82 Å) and 6 Co at 3.22 Å", "Cu": "8 Hf (2 at 2.76 and 6 at 2.77 Å) and 6 Co at 3.20 Å"}, "lowest_mixture_of_other_formulas": [{"formula": "HfCo", "space_group": "Pm-3m", "share_of_atoms": 0.5, "formation_energy_eV_per_atom": -0.412, "structure_is_from": "the Materials Project"}, {"formula": "Hf2IrCu", "space_group": "P2_1/m", "share_of_atoms": 0.5, "formation_energy_eV_per_atom": -0.662, "structure_is_by_analogy": true}], "energy_above_that_mixture_meV_per_atom": 23}, "structure": {"cell": {"a": 4.533, "c": 22.29}, "sites": [["Hf", "6c", 0, 0, 0.1263], ["Hf", "6c", 0, 0, 0.3762], ["Co", "6c", 0, 0, 0.2495], ["Ir", "3a", 0, 0, 0], ["Cu", "3b", 0, 0, 0.5]], "relaxed_in": "r²SCAN", "before_relaxation": {"source": "a calculated one from the Alexandria database", "space_group": "R-3m", "cell": {"a": 4.539, "c": 22.302}, "sites": [["Hf", "6c", 0, 0, 0.1259], ["Hf", "6c", 0, 0, 0.3758], ["Co", "6c", 0, 0, 0.2492], ["Ir", "3a", 0, 0, 0], ["Cu", "3b", 0, 0, 0.5]]}}, "notes_on_the_results": {"notes": ["The formation energy is relative to hcp Hf, ferromagnetic fcc Co (lower in r²SCAN than its usual form), fcc Ir and fcc Cu."]}, "run_times": {"relaxation_and_ground_state": ["The learned potential PET-OMat, first guess at the structure, which DFT may not use (8 atoms): 11 s on 4 vCPUs (AMD EPYC).", "Our DFT code, r²SCAN single point, 4 runs (8 atoms): from 9 s (64 k-points, spin-polarised) to 27 s (392 k-points, spin-polarised, light settings) on 4 vCPUs (AMD EPYC), summing to 64 s.", "Our DFT code, r²SCAN single point, 8 runs (spin-polarised): from 13 s (16 atoms, 196 k-points, light settings) to 39 s (8 atoms, 864 k-points) on 16 vCPUs (AMD EPYC), summing to 3.2 min.", "Our DFT code, r²SCAN relaxation, 2 runs (8 atoms, 256 k-points, spin-polarised, 5 steps): 13 to 20 s each on 16 vCPUs (AMD EPYC).", "Our DFT code, r²SCAN single point with band energies (8 atoms, 864 k-points, bands at 180 k-points, spin-polarised): 27 s on 16 vCPUs (AMD EPYC).", "Our DFT code, r²SCAN single point with density of states (8 atoms, 196 k-points, 1,568-point k-mesh for the density of states, spin-polarised): 14 s on 16 vCPUs (AMD EPYC).", "Our DFT code, r²SCAN+SOC single point with density of states (8 atoms, 196 k-points, 1,568-point k-mesh for the density of states): 41 s on 16 vCPUs (AMD EPYC).", "Together these used 87 vCPU-minutes."]}}